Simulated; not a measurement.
{"formula": "Ag2PdAlF6", "space_group": "P-1", "property": "refractive index and optical absorption", "method": {"name": "r²SCAN by independent particles, moved to HSE06's gap, without excitons, local fields, phonons or spin–orbit coupling", "program": "dft", "known_error": "We have no test on magnets, and in our tests on 54 other crystals with direct gaps over 1.2 eV, it missed the refractive index measured below the gap by 3% on average."}, "notes": ["In a magnet one shift for all transitions is crude, and those within an ion's own shell, which colour many such crystals, are missing.", "The onsets share the error of HSE06's gap. In our one test on a magnet of a 4d or 5d metal HSE06's gap was about 2 eV wider than the measured one, and in 44 magnetic insulators of 3d metals it missed by 0.7 eV on average.", "The remaining notes are on the crystal's structure and ground state.", "r²SCAN can choose the wrong magnetic order, or give one to a crystal that really has none."], "caution": "The crystal's structure or ground state is in some doubt; see the notes after the results.", "structure": {"cell": {"a": 5.101, "b": 5.279, "c": 5.475, "alpha": 65.44, "beta": 73.57, "gamma": 88.71}, "sites": [["Ag", "2i", 0.1974, 0.8092, 0.4822], ["Pd", "1a", 0, 0, 0], ["Al", "1e", 0.5, 0.5, 0], ["F", "2i", 0.2471, 0.38, 0.8864], ["F", "2i", 0.2519, 0.4306, 0.3302], ["F", "2i", 0.4041, 0.8567, 0.8419]], "relaxed_in": "r²SCAN", "starting_structure": "a calculated one from the Alexandria database"}, "values": {"refractive_index_at_long_wavelengths": 1.83, "electronic_permittivity": 3.33, "refractive_index_at_589_nm": 1.92, "refractive_index_at_589_nm_by_polarisation": {"at 46° from b": 1.77, "at 43° from a": 1.83, "at 10° from c": 2.13}, "birefringence_at_long_wavelengths": 0.255, "birefringence_at_589_nm": 0.367, "abbe_number": null, "onset_of_direct_absorption_at_1_per_μm_eV": 2.8, "onset_above_band_gap_eV": 0.29, "onset_of_direct_absorption_at_10_per_μm_eV": 3.3, "direct_absorption_at_589_nm_per_μm": 0, "efficiency_of_an_ideal_solar_cell_0.5_μm_thick_by_direct_absorption_percent": 6.7}, "ground_state": {"method": "r²SCAN", "program": "dft", "energy_above_hull_meV_per_atom": 60, "magnetic_order": "antiferromagnetic"}, "notes_on_the_results": {"notes": ["Every transition is moved up by 1.13 eV, which makes the least direct gap 2.67 eV, as in HSE06. The band gap in HSE06 is 2.51 eV, and without phonons nothing is absorbed between the two.", "The transition across r²SCAN's least direct gap is forbidden or nearly so: its Kane energy 2|p|²/m is under 0.01 eV. No transition at that point up to 3.0 eV higher has a mean Kane energy of 1 eV.", "Some polarisation reaches 1 per μm at 2.76 eV, and at 2.93 eV all of them do, a spread of 0.16 eV. The first polarisation lies at 22° from c and the last at 36° from b, 85° apart.", "Up to 10 eV, the mean ε₂, smoothed by 0.1 eV, has peaks of 2.3 at 3.9 eV and 2.2 at 7.6 eV.", "The mean index rises by 0.1069 from 656 to 486 nm, for an Abbe number of 8.6, which doesn't count, since the crystal absorbs at or near those wavelengths.", "Sunlight (AM1.5G) offers 6.0 mA/cm² above the band gap of 2.51 eV, of which a film 500 nm thick on a mirror, with no reflection at its front, absorbs 3.3 by direct transitions. With only the radiative loss of a perfect absorber with that gap, a film's efficiency would be 6.7%.", "The remaining notes are on the crystal's structure and ground state.", "Without a U, the gap in r²SCAN of a compound with moments on an open d shell can be several times too narrow."]}, "run_times": {"this_property": ["HSE06 single point with band energies (20 atoms, 32 k-points, bands at 4 k-points, spin-polarised): 65 s on 16 vCPUs (AMD EPYC).", "r²SCAN single point with independent-particle optics (20 atoms, 168 k-points, 168 bands, k·p interpolation between the k-points, spin-polarised): 1.9 min on 16 vCPUs (AMD EPYC).", "r²SCAN single point with independent-particle optics (20 atoms, 168 k-points, 1 k-point for the optics, 39 empty bands, spin-polarised): 80 s on 16 vCPUs (AMD EPYC).", "Together these used 69 vCPU-minutes."]}}